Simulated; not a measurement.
{"formula": "Nb3MoMn2", "space_group": "P4/mmm", "property": "magnetic ordering temperature, exchange couplings and magnons", "method": {"name": "r²SCAN linear response, with a classical Monte Carlo", "program": "The DFT code and UppASD 6.0.2"}, "notes": ["The spins are turned slightly, with all the electrons free to relax, and the energy is mapped on E = −Σ J e·e over pairs of unit vectors, so a positive J favours parallel spins.", "The Curie–Weiss temperature is much rougher than an ordering temperature, and can have the wrong sign where couplings compete.", "A coupling's neighbours are the number of such pairs that an atom of its first site has, on average.", "An element's sites are numbered as they come in the structure.", "The remaining notes are on the crystal's structure and ground state.", "r²SCAN can give a metal moments that are too large, or that the real one lacks, and can choose the wrong order."], "caution": "Some of these results are doubtful; see the notes after them.", "structure": {"cell": {"a": 3.185, "c": 9.373}, "sites": [["Nb", "1a", 0, 0, 0], ["Nb", "2g", 0, 0, 0.3325], ["Mo", "1d", 0.5, 0.5, 0.5], ["Mn", "2h", 0.5, 0.5, 0.16]], "relaxed_in": "r²SCAN", "starting_structure": "a calculated one from the Alexandria database"}, "values": {"neel_temperature_K": 1160, "mean_field_temperature_K": 1410, "curie_weiss_temperature_K": 1090, "model_keeps_the_order": true, "magnon_bandwidth_meV": 494, "fastest_magnon_speed_km_per_s": 47, "mean_spins_by_hirshfeld_partitioning_μB": {"Mn": 2.36}, "chief_couplings": [{"pair": "Mn–Mn", "distance_Å": 3.0, "neighbours": 1, "spins": "parallel", "J_meV": 47.2}, {"pair": "Mn–Mn", "distance_Å": 3.18, "neighbours": 4, "spins": "parallel", "J_meV": 48.1}, {"pair": "Mn–Mn", "distance_Å": 4.37, "neighbours": 4, "spins": "parallel", "J_meV": 1.9}, {"pair": "Mn–Mn", "distance_Å": 4.5, "neighbours": 4, "spins": "parallel", "J_meV": 1.5}, {"pair": "Mn–Mn", "distance_Å": 5.41, "neighbours": 4, "spins": "parallel", "J_meV": 4.7}, {"pair": "Mn–Mn", "distance_Å": 6.37, "neighbours": 4, "spins": "parallel", "J_meV": 10.8}, {"pair": "Mn–Mn", "distance_Å": 6.37, "neighbours": 1, "spins": "opposed", "J_meV": -0.4}, {"pair": "Mn–Mn", "distance_Å": 7.04, "neighbours": 4, "spins": "parallel", "J_meV": 2.5}]}, "ground_state": {"method": "r²SCAN", "program": "dft", "energy_above_hull_meV_per_atom": 82, "magnetic_order": "antiferromagnetic"}, "notes_on_the_results": {"notes": ["In this calculation it is a metal. The moments on Nb1 (1.25 μB) and Nb2 (0.60 μB) count as induced, and not as spins. Induced moments are by Hirshfeld's partitioning. The spins of Mn are given the atoms' own moments, by Hirshfeld's partitioning, since the DFT code's figure for the moment that turns with each is much smaller, or of the other sign. The magnons depend on that choice, and are rough.", "All of one atom's couplings add up to: Mn +365 meV. In such a sum each counts as positive where it favours this order. The model fades them out between 12 and 24 Å, and each sum is of the faded ones, though the chief couplings are given whole. In the model, parallel spins lie 41 meV per spin above this order, with the structure held.", "In the model this order is stable against every small turn, so no spiral, canting or other order lies lower.", "The magnons are from linear spin-wave theory without anisotropy. The higher magnons would be broadened by the electrons' spin flips.", "The response is on a k-mesh of 726 points, with a smearing of 0.1 eV.", "A metal's distant couplings converge slowly. In our test on 142 metals of up to 16 atoms, by the force theorem, a k-mesh 1.5 times as fine, with the couplings faded out by 36 Å, changed the mean-field temperature by a median 1%. It changed those stiffnesses and magnon speeds that we would give as values by a median 3%, and one in ten by over 14%, and it reversed the order's stability against small turns in 9 of the metals."]}, "run_times": {"this_property": ["r²SCAN single point (12 atoms, 72 k-points, spin-polarised, light settings): 14 s on 4 vCPUs (AMD EPYC).", "r²SCAN single point with exchange couplings (12 atoms, 726 k-points, spin-polarised): 6.1 min on 16 vCPUs (Intel Xeon).", "UppASD, classical Heisenberg Monte Carlo temperature scan with the model's ground state and spin waves (4 spins and 2,450 couplings per cell, supercells of some thousands of spins): 6.8 min on 4 vCPUs (AMD EPYC).", "Together these used 2.1 vCPU-hours."]}}